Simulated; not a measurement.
{"formula": "Ba2NiTe3O12", "space_group": "R-3m", "property": "electric field gradients and quadrupole couplings", "method": {"name": "r²SCAN+U (U = 2.4 eV on Ni)", "program": "our DFT code", "known_error": "In our tests on 74 crystals, none a known magnet or with a U, 83 quadrupole couplings lay typically 10% from the measured ones, but small ones can be far off, and in four salts with nearly degenerate d orbitals Fe's Mössbauer splittings were mostly 1.6 to 3 times too large."}, "notes": ["The gradients are for atoms at rest. Vzz is the tensor's principal value of largest size. A coupling is the size of eQVzz/h, for the isotope's tabulated quadrupole moment Q (Stone, IAEA, INDC(NDS)-0833, 2021). A site's number counts its element's sites in the structure's order.", "Spin–orbit coupling is left out, which can move the gradients at and beside Te. In our tests it moved some heavy elements' by next to nothing, and Bi's in Bi₂Se₃ by over half.", "The gradient at Ni is less sure than the known error says. In our repeats of gradients over 0.3 × 10²¹ V/m² that passed our other checks, our DFT code's and VASP's sizes differed by over a quarter at 17 of 48 sites of Ni and 12 of 44 of Ir, against 4% of all others.", "The gradients are those of the magnetic state, whose order, uneven filling of the orbitals or slight distortion can give a site a gradient or an asymmetry that the structure's symmetry forbids. Where it makes a site's atoms differ, the largest is given. An NQR line leaves out the hyperfine field of that order, which would split it.", "The remaining notes are on the crystal's structure and ground state.", "In our tests on oxides of divalent Mn or Ni, the gap in r²SCAN with a U was mostly too narrow, by up to 1.8 eV.", "r²SCAN+U can choose the wrong magnetic order, or give one to a crystal that really has none."], "caution": "The crystal's structure or ground state is in some doubt; see the notes after the results.", "structure": {"cell": {"a": 7.278, "c": 16.966}, "sites": [["Ba", "6c", 0, 0, 0.356], ["Ni", "3a", 0, 0, 0], ["Te", "9d", 0.5, 0, 0.5], ["O", "18h", 0.1315, 0.8685, 0.1904], ["O", "18h", 0.1406, 0.8594, 0.9409]], "relaxed_in": "r²SCAN+U (U = 2.4 eV on Ni)", "starting_structure": "a calculated one from the Alexandria database"}, "values": {"sites": {"Ba": {"Vzz_1e21_V_per_m2": 1.94, "asymmetry": 0.0, "isotope": "137Ba", "quadrupole_coupling_size_MHz": 11.1, "highest_NQR_line_MHz": 5.54}, "Ni": {"Vzz_1e21_V_per_m2": 1.11, "asymmetry": 0.01, "isotope": "61Ni", "quadrupole_coupling_size_MHz": 4.33, "highest_NQR_line_MHz": 2.17}, "Te": {"Vzz_1e21_V_per_m2": -28.4, "asymmetry": 0.07}, "O1": {"Vzz_1e21_V_per_m2": 11.9, "asymmetry": 0.66, "Vzz_axis": "at right angles to c", "isotope": "17O", "quadrupole_coupling_size_MHz": 7.39, "highest_NQR_line_MHz": 2.07}, "O2": {"Vzz_1e21_V_per_m2": 13.8, "asymmetry": 0.34, "Vzz_axis": "towards a neighbouring Te", "isotope": "17O", "quadrupole_coupling_size_MHz": 8.55, "highest_NQR_line_MHz": 2.51}}}, "ground_state": {"method": "r²SCAN+U", "program": "our DFT code", "energy_above_hull_meV_per_atom": 52, "magnetic_order": "antiferromagnetic", "kind_of_order_is_decided_in_this_method": false}, "notes_on_the_results": {"notes": ["By Löwdin's projections, O1's p orbital along the axis of Vzz holds 1.48 electrons, and the two across it 1.81 each on average; O2's p orbital along the axis of Vzz holds 1.45 electrons, and the two across it 1.81 each on average. These counts move charge from anions to cations, so they compare only between sites with like neighbours, and to about 0.03 electron. In our tests such counts followed large changes of a gradient, but not always those of about 10%.", "The remaining notes are on the crystal's structure and ground state.", "The magnetic order is undecided, since the lowest states are too close to rank with confidence. The spins lie 7.0 Å or more apart and hardly couple, so they would be paramagnetic at all but the lowest temperatures.", "The gap depends on the order: in r²SCAN+U and on the same k-points, another state, with a net moment of 2.0 μB per formula unit, has a gap that is 0.10 eV narrower."]}, "run_times": {"this_property": ["Our DFT code, r²SCAN+U single point with electric field gradients (36 atoms, 108 k-points, spin-polarised): 46 s on 16 vCPUs (AMD EPYC).", "Our DFT code, r²SCAN+U single point (36 atoms, 108 k-points, spin-polarised): 67 s on 16 vCPUs (AMD EPYC).", "Together these used 30 vCPU-minutes."]}}